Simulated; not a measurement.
{"series": "Core levels of the products of the adsorption of AcOH on Si(111)", "what_changes": "how the surface is ended", "about": "These values are gathered from the members' own records, and the series may have further members that aren't given here. A pair of members is compared in the methods that have both. The methods disagree on it if two put it in opposite orders, each by more than any stated margin, and it's otherwise too close to tell if one is within that margin. Signs are counted likewise. A percentage is null where the mean size is within the margin. Agreement between methods doesn't show that they're right.", "quantities": [{"quantity": "O 1s binding energy from the clean face's vacuum level, in eV", "methods_and_checks": ["Plane-wave PAW DFT in VASP 6.6.1, as the difference of total energies with and without a core hole, corrected on a surface for the hole's periodic images. Each functional takes the same structure, which r²SCAN+rVV10 in our DFT code relaxed, mostly from a learned potential's proposal. Each element's binding energies are tied to one measured line, so the functionals' agreement on their size shows little, and it's their changes between members that test them. The runs have a frozen core, and on our test molecules r²SCAN's 2p shifts of Al, Si, P and S were on average 6 to 7% larger than all-electron PySCF's, by up to 0.6 eV, and some metals' were off by as large a share or more. A small shift whose initial- and final-state parts nearly cancel can be off by a larger one. A member with unlike atoms of an element gives the sort that its note names. Unless the quantity names an element, that atom can be of another element from one member to the next, as the one that binds comes first. Outside metals each face has its own zero, its vacuum level, so a change of binding energy between faces includes that of their potentials, and spectra wouldn't show it as it stands. Members can differ in their site and coverage, and their own records have the known errors."], "members": [{"member": "bare Si(111), with adatoms and rest atoms (2×2)", "note": "1s of O in C2H4O2, bonded to C, and to Si of the surface", "r²SCAN": 536.16, "HSE06": 536.1, "PBEsol": 536.27}, {"member": "Si(111), with one H on each top Si atom", "note": "1s of O in C2H5O2, bonded to C, and to Si of the surface", "r²SCAN": 536.41, "HSE06": 536.36, "PBEsol": 536.46}], "agreement": {"margin": 0.1, "all methods": {"on_each_member's_sign": {"agree": 2, "disagree": 0}, "on_each_pair's_order": {"agree": 1, "disagree": 0}}, "HSE06 against r²SCAN": {"on_each_member's_sign": {"agree": 2, "disagree": 0}, "on_each_pair's_order": {"agree": 1, "disagree": 0}, "mean_difference": -0.055, "mean_absolute_difference_as_percent_of_the_mean_size": 0.0, "mean_absolute_difference_in_changes_between_members_as_percent_of_their_mean_size": 4.0}, "PBEsol against r²SCAN": {"on_each_member's_sign": {"agree": 2, "disagree": 0}, "on_each_pair's_order": {"agree": 1, "disagree": 0}, "mean_difference": 0.08, "mean_absolute_difference_as_percent_of_the_mean_size": 0.0, "mean_absolute_difference_in_changes_between_members_as_percent_of_their_mean_size": 24.0}}}, {"quantity": "shift from free AcOH's O bonded to C, in eV", "methods_and_checks": ["Plane-wave PAW DFT in VASP 6.6.1, as the difference of total energies with and without a core hole, corrected on a surface for the hole's periodic images. Each functional takes the same structure, which r²SCAN+rVV10 in our DFT code relaxed, mostly from a learned potential's proposal. Each element's binding energies are tied to one measured line, so the functionals' agreement on their size shows little, and it's their changes between members that test them. The runs have a frozen core, and on our test molecules r²SCAN's 2p shifts of Al, Si, P and S were on average 6 to 7% larger than all-electron PySCF's, by up to 0.6 eV, and some metals' were off by as large a share or more. A small shift whose initial- and final-state parts nearly cancel can be off by a larger one. A member with unlike atoms of an element gives the sort that its note names. Unless the quantity names an element, that atom can be of another element from one member to the next, as the one that binds comes first. Outside metals each face has its own zero, its vacuum level, so a change of binding energy between faces includes that of their potentials, and spectra wouldn't show it as it stands. Members can differ in their site and coverage, and their own records have the known errors."], "members": [{"member": "bare Si(111), with adatoms and rest atoms (2×2)", "note": "1s of O in C2H4O2, bonded to C, and to Si of the surface; counted from free AcOH's O bonded to C", "HSE06": -2.1, "PBEsol": -1.99}, {"member": "Si(111), with one H on each top Si atom", "note": "1s of O in C2H5O2, bonded to C, and to Si of the surface; counted from free AcOH's O bonded to C", "HSE06": -1.84, "PBEsol": -1.8}]}, {"quantity": "C 1s binding energy from the clean face's vacuum level, in eV", "methods_and_checks": ["Plane-wave PAW DFT in VASP 6.6.1, as the difference of total energies with and without a core hole, corrected on a surface for the hole's periodic images. Each functional takes the same structure, which r²SCAN+rVV10 in our DFT code relaxed, mostly from a learned potential's proposal. Each element's binding energies are tied to one measured line, so the functionals' agreement on their size shows little, and it's their changes between members that test them. The runs have a frozen core, and on our test molecules r²SCAN's 2p shifts of Al, Si, P and S were on average 6 to 7% larger than all-electron PySCF's, by up to 0.6 eV, and some metals' were off by as large a share or more. A small shift whose initial- and final-state parts nearly cancel can be off by a larger one. A member with unlike atoms of an element gives the sort that its note names. Unless the quantity names an element, that atom can be of another element from one member to the next, as the one that binds comes first. Outside metals each face has its own zero, its vacuum level, so a change of binding energy between faces includes that of their potentials, and spectra wouldn't show it as it stands. Members can differ in their site and coverage, and their own records have the known errors."], "members": [{"member": "bare Si(111), with adatoms and rest atoms (2×2)", "note": "1s of C in C2H4O2, bonded to 2 O and C, and to Si of the surface", "r²SCAN": 291.7, "HSE06": 291.76, "PBEsol": 291.75}, {"member": "Si(111), with one H on each top Si atom", "note": "1s of C in C2H5O2, bonded to H, 2 O and C", "r²SCAN": 292.65, "HSE06": 292.71, "PBEsol": 292.57}], "agreement": {"margin": 0.1, "all methods": {"on_each_member's_sign": {"agree": 2, "disagree": 0}, "on_each_pair's_order": {"agree": 1, "disagree": 0}}, "HSE06 against r²SCAN": {"on_each_member's_sign": {"agree": 2, "disagree": 0}, "on_each_pair's_order": {"agree": 1, "disagree": 0}, "mean_difference": 0.06, "mean_absolute_difference_as_percent_of_the_mean_size": 0.0, "mean_absolute_difference_in_changes_between_members_as_percent_of_their_mean_size": 0.0}, "PBEsol against r²SCAN": {"on_each_member's_sign": {"agree": 2, "disagree": 0}, "on_each_pair's_order": {"agree": 1, "disagree": 0}, "mean_difference": -0.015, "mean_absolute_difference_as_percent_of_the_mean_size": 0.0, "mean_absolute_difference_in_changes_between_members_as_percent_of_their_mean_size": 13.7}}}, {"quantity": "shift from free AcOH's C bonded to 2 O and C, in eV", "methods_and_checks": ["Plane-wave PAW DFT in VASP 6.6.1, as the difference of total energies with and without a core hole, corrected on a surface for the hole's periodic images. Each functional takes the same structure, which r²SCAN+rVV10 in our DFT code relaxed, mostly from a learned potential's proposal. Each element's binding energies are tied to one measured line, so the functionals' agreement on their size shows little, and it's their changes between members that test them. The runs have a frozen core, and on our test molecules r²SCAN's 2p shifts of Al, Si, P and S were on average 6 to 7% larger than all-electron PySCF's, by up to 0.6 eV, and some metals' were off by as large a share or more. A small shift whose initial- and final-state parts nearly cancel can be off by a larger one. A member with unlike atoms of an element gives the sort that its note names. Unless the quantity names an element, that atom can be of another element from one member to the next, as the one that binds comes first. Outside metals each face has its own zero, its vacuum level, so a change of binding energy between faces includes that of their potentials, and spectra wouldn't show it as it stands. Members can differ in their site and coverage, and their own records have the known errors."], "members": [{"member": "bare Si(111), with adatoms and rest atoms (2×2)", "note": "1s of C in C2H4O2, bonded to 2 O and C, and to Si of the surface; counted from free AcOH's C bonded to 2 O and C", "r²SCAN": -3.56, "HSE06": -3.71, "PBEsol": -3.42}, {"member": "Si(111), with one H on each top Si atom", "note": "1s of C in C2H5O2, bonded to H, 2 O and C; counted from free AcOH's C bonded to 2 O and C", "r²SCAN": -2.61, "HSE06": -2.77, "PBEsol": -2.59}], "agreement": {"margin": 0.1, "all methods": {"on_each_member's_sign": {"agree": 2, "disagree": 0}, "on_each_pair's_order": {"agree": 1, "disagree": 0}}, "HSE06 against r²SCAN": {"on_each_member's_sign": {"agree": 2, "disagree": 0}, "on_each_pair's_order": {"agree": 1, "disagree": 0}, "mean_difference": -0.155, "mean_absolute_difference_as_percent_of_the_mean_size": 5.0, "mean_absolute_difference_in_changes_between_members_as_percent_of_their_mean_size": 1.1}, "PBEsol against r²SCAN": {"on_each_member's_sign": {"agree": 2, "disagree": 0}, "on_each_pair's_order": {"agree": 1, "disagree": 0}, "mean_difference": 0.08, "mean_absolute_difference_as_percent_of_the_mean_size": 2.6, "mean_absolute_difference_in_changes_between_members_as_percent_of_their_mean_size": 12.6}}}, {"quantity": "shift from free AcOH's O bonded to H and C, in eV", "methods_and_checks": ["Plane-wave PAW DFT in VASP 6.6.1, as the difference of total energies with and without a core hole, corrected on a surface for the hole's periodic images. Each functional takes the same structure, which r²SCAN+rVV10 in our DFT code relaxed, mostly from a learned potential's proposal. Each element's binding energies are tied to one measured line, so the functionals' agreement on their size shows little, and it's their changes between members that test them. The runs have a frozen core, and on our test molecules r²SCAN's 2p shifts of Al, Si, P and S were on average 6 to 7% larger than all-electron PySCF's, by up to 0.6 eV, and some metals' were off by as large a share or more. A small shift whose initial- and final-state parts nearly cancel can be off by a larger one. A member with unlike atoms of an element gives the sort that its note names. Unless the quantity names an element, that atom can be of another element from one member to the next, as the one that binds comes first. Outside metals each face has its own zero, its vacuum level, so a change of binding energy between faces includes that of their potentials, and spectra wouldn't show it as it stands. Members can differ in their site and coverage, and their own records have the known errors."], "members": [{"member": "bare Si(111), with adatoms and rest atoms (2×2)", "note": "1s of O in C2H4O2, bonded to H and C; counted from free AcOH's O bonded to H and C", "r²SCAN": -3.49, "HSE06": -3.57, "PBEsol": -3.43}, {"member": "Si(111), with one H on each top Si atom", "note": "1s of O in C2H5O2, bonded to H and C; counted from free AcOH's O bonded to H and C", "r²SCAN": -2.41, "HSE06": -2.45, "PBEsol": -2.43}], "agreement": {"margin": 0.1, "all methods": {"on_each_member's_sign": {"agree": 2, "disagree": 0}, "on_each_pair's_order": {"agree": 1, "disagree": 0}}, "HSE06 against r²SCAN": {"on_each_member's_sign": {"agree": 2, "disagree": 0}, "on_each_pair's_order": {"agree": 1, "disagree": 0}, "mean_difference": -0.06, "mean_absolute_difference_as_percent_of_the_mean_size": 2.0, "mean_absolute_difference_in_changes_between_members_as_percent_of_their_mean_size": 3.7}, "PBEsol against r²SCAN": {"on_each_member's_sign": {"agree": 2, "disagree": 0}, "on_each_pair's_order": {"agree": 1, "disagree": 0}, "mean_difference": 0.02, "mean_absolute_difference_as_percent_of_the_mean_size": 1.4, "mean_absolute_difference_in_changes_between_members_as_percent_of_their_mean_size": 7.4}}}, {"quantity": "shift from free AcOH's C bonded to 3 H and C, in eV", "methods_and_checks": ["Plane-wave PAW DFT in VASP 6.6.1, as the difference of total energies with and without a core hole, corrected on a surface for the hole's periodic images. Each functional takes the same structure, which r²SCAN+rVV10 in our DFT code relaxed, mostly from a learned potential's proposal. Each element's binding energies are tied to one measured line, so the functionals' agreement on their size shows little, and it's their changes between members that test them. The runs have a frozen core, and on our test molecules r²SCAN's 2p shifts of Al, Si, P and S were on average 6 to 7% larger than all-electron PySCF's, by up to 0.6 eV, and some metals' were off by as large a share or more. A small shift whose initial- and final-state parts nearly cancel can be off by a larger one. A member with unlike atoms of an element gives the sort that its note names. Unless the quantity names an element, that atom can be of another element from one member to the next, as the one that binds comes first. Outside metals each face has its own zero, its vacuum level, so a change of binding energy between faces includes that of their potentials, and spectra wouldn't show it as it stands. Members can differ in their site and coverage, and their own records have the known errors."], "members": [{"member": "bare Si(111), with adatoms and rest atoms (2×2)", "note": "1s of C in C2H4O2, bonded to 3 H and C; counted from free AcOH's C bonded to 3 H and C", "r²SCAN": -2.59, "HSE06": -2.67, "PBEsol": -2.55}, {"member": "Si(111), with one H on each top Si atom", "note": "1s of C in C2H5O2, bonded to 3 H and C; counted from free AcOH's C bonded to 3 H and C", "r²SCAN": -1.53, "HSE06": -1.56, "PBEsol": -1.53}], "agreement": {"margin": 0.1, "all methods": {"on_each_member's_sign": {"agree": 2, "disagree": 0}, "on_each_pair's_order": {"agree": 1, "disagree": 0}}, "HSE06 against r²SCAN": {"on_each_member's_sign": {"agree": 2, "disagree": 0}, "on_each_pair's_order": {"agree": 1, "disagree": 0}, "mean_difference": -0.055, "mean_absolute_difference_as_percent_of_the_mean_size": 2.7, "mean_absolute_difference_in_changes_between_members_as_percent_of_their_mean_size": 4.7}, "PBEsol against r²SCAN": {"on_each_member's_sign": {"agree": 2, "disagree": 0}, "on_each_pair's_order": {"agree": 1, "disagree": 0}, "mean_difference": 0.02, "mean_absolute_difference_as_percent_of_the_mean_size": 1.0, "mean_absolute_difference_in_changes_between_members_as_percent_of_their_mean_size": 3.8}}}, {"quantity": "shift from the substrate's own line, of a surface atom that the species has changed, in eV", "methods_and_checks": ["Plane-wave PAW DFT in VASP 6.6.1, as the difference of total energies with and without a core hole, corrected on a surface for the hole's periodic images. Each functional takes the same structure, which r²SCAN+rVV10 in our DFT code relaxed, mostly from a learned potential's proposal. Each element's binding energies are tied to one measured line, so the functionals' agreement on their size shows little, and it's their changes between members that test them. The runs have a frozen core, and on our test molecules r²SCAN's 2p shifts of Al, Si, P and S were on average 6 to 7% larger than all-electron PySCF's, by up to 0.6 eV, and some metals' were off by as large a share or more. A small shift whose initial- and final-state parts nearly cancel can be off by a larger one. A member with unlike atoms of an element gives the sort that its note names. Unless the quantity names an element, that atom can be of another element from one member to the next, as the one that binds comes first. Outside metals each face has its own zero, its vacuum level, so a change of binding energy between faces includes that of their potentials, and spectra wouldn't show it as it stands. Members can differ in their site and coverage, and their own records have the known errors."], "members": [{"member": "bare Si(111), with adatoms and rest atoms (2×2)", "note": "2p3/2 of surface Si bonded to 3 Si, and to O of the species", "r²SCAN": 1.16, "HSE06": 1.29, "PBEsol": 1.04}, {"member": "Si(111), with one H on each top Si atom", "note": "2p3/2 of surface Si bonded to 3 Si, and to O of the species", "r²SCAN": 0.78, "HSE06": 0.79, "PBEsol": 0.69}], "agreement": {"margin": 0.1, "all methods": {"on_each_member's_sign": {"agree": 2, "disagree": 0}, "on_each_pair's_order": {"agree": 1, "disagree": 0}}, "HSE06 against r²SCAN": {"on_each_member's_sign": {"agree": 2, "disagree": 0}, "on_each_pair's_order": {"agree": 1, "disagree": 0}, "mean_difference": 0.07, "mean_absolute_difference_as_percent_of_the_mean_size": 7.2, "mean_absolute_difference_in_changes_between_members_as_percent_of_their_mean_size": 31.6}, "PBEsol against r²SCAN": {"on_each_member's_sign": {"agree": 2, "disagree": 0}, "on_each_pair's_order": {"agree": 1, "disagree": 0}, "mean_difference": -0.105, "mean_absolute_difference_as_percent_of_the_mean_size": 10.8, "mean_absolute_difference_in_changes_between_members_as_percent_of_their_mean_size": 7.9}}}]}